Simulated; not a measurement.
{"formula": "Sc2Au4Al3", "space_group": "Cmce", "property": "optical response and colour of a metal", "method": {"name": "r²SCAN", "program": "dft", "known_error": "In our tests on 21 metals, its reflectance near 633 nm missed the measured one by 4 percentage points in the median, but by 19 to 28 in copper, TiN and AuAl₂, and in an earlier test by 38 in VN."}, "notes": ["The spectrum is that of independent particles, without local fields or spin–orbit coupling. The free electrons' damping isn't calculated, but taken as 0.1 eV. The transitions between bands are smeared by 0.1 eV, and their lifetimes, which would smooth peaks and dips, are left out.", "A reflectance is a flat surface's at normal incidence, and the colour is that of its mirror reflection in daylight. They and ε are means over polarisations. The film is free-standing and has that mean ε, and the sunlight is AM1.5G. The sphere is far smaller than the wavelength, and a value for a range is a mean over photon energy. The dip is the lowest clear local minimum from 390 to 750 nm, and its place is only rough.", "r²SCAN puts the filled d bands of Au too high, so any transitions from them begin too low, in a true metal by some tenths of an eV.", "The lowest plasmon is taken as the first energy at which ε₁ rises through zero with an ε₂ under 2, or under 5 if that zero is sharp. The strongest peak of energy loss can lie far higher. Over 8 eV ε₁ often grazes zero, so the plasmon can be many eV wide, and another zero could have counted. Its energy hasn't been tested against measurement."], "structure": {"cell": {"a": 5.641, "b": 15.358, "c": 7.427}, "sites": [["Sc", "8f", 0, 0.1008, 0.3982], ["Au", "8e", 0.25, 0.4378, 0.25], ["Au", "8f", 0, 0.1738, 0.0279], ["Al", "4a", 0, 0, 0], ["Al", "8e", 0.25, 0.2648, 0.25]], "relaxed_in": "r²SCAN", "starting_structure": "a calculated one from the Alexandria database"}, "values": {"unscreened_plasma_energy_of_free_electrons_eV": 3.13, "least_unscreened_plasma_energy_over_polarisations_eV": 2.39, "polarisation_of_plasmon_and_onset": "along a", "lowest_plasmon_eV": 12.21, "interband_onset_eV": null, "reflectance_percent": {"450 nm": 44, "550 nm": 50, "633 nm": 55, "650 nm": 56}, "permittivity_at_633_nm": {"ε1": -3.6, "ε2": 15}, "dip_in_reflectance": {"wavelength_nm": 470, "reflectance_percent": 44}, "interband_ε2": {"0.5 eV": 96, "0.75 eV": 75, "1 eV": 53, "1.25 eV": 33, "1.5 eV": 21, "2 eV": 14, "3 eV": 13, "5 eV": 7.9}, "plasmonic_quality_−ε1/ε2_at_633_nm": 0.25, "colour_CIELAB": {"L*": 76, "a*": 2, "b*": 7, "C*": 8}, "sunlight_absorbed_by_an_opaque_piece_percent": 39, "daylight_through_a_10_nm_film_percent": 32, "width_of_hyperbolic_range_eV": 0.0, "absorption_of_a_small_sphere_in_water_um2_per_um3": {"400 to 700 nm": 18, "700 to 1350 nm": 5.1}, "mean_interband_ε2_from_800_to_2500_nm": 52}, "ground_state": {"method": "r²SCAN", "program": "dft", "energy_above_hull_meV_per_atom": 46, "magnetic_order": "none"}, "notes_on_the_results": {"notes": ["The free electrons' plasma energy is 3.13 eV (4.0 along a, 2.4 along b and 2.7 along c). The plasmon is given for light polarised along a, where the crystal conducts best. With the transitions between bands, the lowest plasmon lies at 12.21 eV, where that polarisation's ε₁ rises through zero and ε₂, with the free electrons' part, is 1.5.", "For light polarised along a, the ε₂ of the transitions between bands is already over 1 at 0.3 eV, the lowest energy that is looked at, so no onset is given. A clear window, in which it stays under 1 just above the plasmon, is looked for only where the plasmon lies under 5 eV.", "At 633 nm, by axis, ε is −5.8 + 16i along a, 1.9 + 15i along b and −6.9 + 12i along c. Depending on the polarisation, it reflects 59% along a, 47% along b and 60% along c, a contrast of 13 points.", "The absorption of a small sphere of it in water has no strong, clear peak between 0.5 and 5 eV, but rises to 68 μm² per μm³ by 5 eV. The sphere's plasmon needs ε₁ near −3.5 and a small ε₂.", "From 1.87 eV to 4.01 eV, ε₁ is negative for one polarisation and positive for another, and that is the widest of several such stretches. But to count as hyperbolic it has to be larger in size than ε₂ in both, and no such range is 0.05 eV wide. Within that stretch it comes nearest at 3.68 eV, where ε is −0.74 + 12i along a, −1.9 + 13i along b and 2.5 + 14i along c."]}, "run_times": {"this_property": ["r²SCAN single point with independent-particle optics (18 atoms, 192 k-points, 96-point k-mesh for the optics, 225 bands, k·p interpolation between the k-points): 35 s on 16 vCPUs (AMD EPYC)."]}}